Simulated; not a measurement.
{"formula": "CoZn2Ga", "space_group": "Pmmn", "property": "altermagnetism and spin splitting", "method": {"name": "r²SCAN", "program": "dft", "known_error": "Its classing of a given order agreed with a second analysis for all 137 antiferromagnets in our tests, so it is as sure as the calculated order and structure."}, "notes": ["In the calculated order, spins are opposed in half of the Co–Co pairs at 3.62 Å and in all at 4.17 Å. The real crystal's pattern can be another.", "The remaining notes are on the crystal's structure and ground state.", "r²SCAN puts the magnetic metals Cr, Fe and Co too low in energy beside many of their compounds, so one that has been made can seem unstable, most of all where that element is among its competing phases."], "caution": "The crystal's structure or ground state is in some doubt; see the notes after the results.", "structure": {"origin_choice": 2, "cell": {"a": 4.171, "b": 5.128, "c": 4.786}, "sites": [["Co", "2a", 0.25, 0.25, 0.1546], ["Zn", "4e", 0.25, 0.0032, 0.6526], ["Ga", "2b", 0.25, 0.75, 0.1265]], "relaxed_in": "r²SCAN", "starting_structure": "a calculated one from the Open Quantum Materials Database"}, "values": {"is_altermagnet": false, "largest_spin_moment_within_a_sphere_μB": 0.68}, "ground_state": {"method": "r²SCAN", "program": "dft", "energy_above_hull_meV_per_atom": 112, "magnetic_order": "antiferromagnetic"}, "notes_on_the_results": {"notes": ["It isn't an altermagnet, since a translation takes one spin's atoms to the other's, which makes the two spins' bands the same at every k-point. None of the orders that were searched is one.", "The remaining notes are on the crystal's structure and ground state.", "DFT often gives a metal weak moments that the real one lacks, so this one's may not be real.", "In its magnetic order, a distortion shifts atoms by up to 0.02 Å, which is averaged out in the structure that is given."]}}